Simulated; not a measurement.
{"formula": "BaLaInSe4", "space_group": "P2_1/m", "property": "Bader charges", "method": {"name": "r²SCAN+rVV10, with Bader's analysis of the density", "program": "our DFT code", "known_error": "In our tests on over 100 crystals, our DFT code's and VASP's mean charges of an element differed by 0.01 e in the median, and by about 0.3 e at most, in perchlorates, where our DFT code's match a calculation with all the electrons."}, "notes": ["A Bader charge is not an oxidation state: in a salt it's usually smaller, and in an alloy it also counts how the atoms share the space.", "Our own script averages the atoms' charges, and gives any maximum of the density on a bond between two like atoms of a non-metal or metalloid to those atoms.", "The remaining notes are on the crystal's structure and ground state.", "The gap in r²SCAN+rVV10 is typically 20 to 30% too narrow, by our tests."], "values": {"mean_charges_e": {"Ba": 1.49, "La": 1.87, "In": 1.05, "Se": -1.1}, "mean_basin_volumes_Å3": {"Ba": 28.1, "La": 22.7, "In": 18.8, "Se": 35.9}}, "structure": {"cell": {"a": 7.124, "b": 7.114, "c": 8.826, "beta": 107.48}, "sites": [["Ba", "2e", 0.2402, 0.25, 0.0565], ["La", "2e", 0.2284, 0.25, 0.5579], ["In", "2e", 0.7659, 0.25, 0.6812], ["Se", "2e", 0.5466, 0.25, 0.3958], ["Se", "2e", 0.5667, 0.25, 0.8752], ["Se", "4f", 0.0199, 0.5171, 0.7317]], "relaxed_in": "r²SCAN+rVV10", "starting_structure": "a calculated one from the Alexandria database"}, "ground_state": {"method": "r²SCAN+rVV10", "program": "our DFT code", "energy_above_hull_meV_per_atom": 76, "magnetic_order": "none"}, "run_times": {"this_property": ["Our DFT code, r²SCAN+rVV10 single point with Bader charges (14 atoms, 96 k-points): 20 s on 16 vCPUs (AMD EPYC)."]}}